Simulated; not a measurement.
{"formula": "ZnVP2O7", "space_group": "P-1", "property": "altermagnetism and spin splitting", "method": {"name": "r²SCAN+U (U = 1 eV on V)", "program": "dft", "known_error": "Its classing of a given order agreed with a second analysis for all 137 antiferromagnets in our tests, so it is as sure as the calculated order and structure."}, "notes": ["These values belong to the calculated collinear order, which may well not be the real one, and another order would have others.", "The remaining notes are on the crystal's structure and ground state.", "In our tests on oxides, the gap in r²SCAN with a U missed measured ones by 0.5 eV on average, and was about as often too wide as too narrow.", "r²SCAN+U can choose the wrong magnetic order, or give one to a crystal that really has none."], "caution": "The crystal's structure or ground state is in some doubt; see the notes after the results.", "structure": {"cell": {"a": 5.178, "b": 6.561, "c": 7.709, "alpha": 78.57, "beta": 85.08, "gamma": 71.99}, "sites": [["Zn", "2i", 0.1784, 0.3437, 0.3701], ["V", "2i", 0.1622, 0.8409, 0.8529], ["P", "2i", 0.3066, 0.8078, 0.4251], ["P", "2i", 0.2763, 0.3125, 0.8737], ["O", "2i", 0.1403, 0.6495, 0.4329], ["O", "2i", 0.1538, 0.0381, 0.338], ["O", "2i", 0.0881, 0.547, 0.8233], ["O", "2i", 0.1109, 0.1528, 0.9187], ["O", "2i", 0.4832, 0.2887, 0.0041], ["O", "2i", 0.5792, 0.7311, 0.3152], ["O", "2i", 0.419, 0.7953, 0.6068]], "relaxed_in": "r²SCAN+U (U = 1 eV on V)", "starting_structure": "a calculated one from the Materials Project"}, "values": {"is_altermagnet": false, "largest_spin_moment_within_a_sphere_μB": 2.24}, "ground_state": {"method": "r²SCAN+U", "program": "dft", "energy_above_hull_meV_per_atom": 21, "magnetic_order": "antiferromagnetic"}, "notes_on_the_results": {"notes": ["In the calculated order, spins are opposed in all of the V–V pairs at 3.37 Å. The real crystal's pattern can be another.", "It isn't an altermagnet, since an inversion takes one spin's atoms to the other's, which makes the two spins' bands the same at every k-point. None of the orders that were searched is one.", "The remaining notes are on the crystal's structure and ground state.", "The crystal's relaxation moved far from the starting structure.", "Another structure of this formula, one from the Materials Project in space group P2_1/c, lies 8 meV per atom below the crystal."]}}